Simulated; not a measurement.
{"formula": "Y2FeIr4Ge3", "space_group": "P-4m2", "property": "altermagnetism and spin splitting", "method": {"name": "r²SCAN", "program": "dft", "known_error": "Its classing of a given order agreed with a second analysis for all 137 antiferromagnets in our tests, so it is as sure as the calculated order and structure."}, "notes": ["In the calculated order, spins are opposed in all of the Fe–Fe pairs at 4.14 Å and in none at 5.85 Å. The real crystal's pattern can be another.", "The values leave out spin–orbit coupling.", "The remaining notes are on the crystal's structure and ground state.", "r²SCAN puts the magnetic metals Cr, Fe and Co too low in energy beside many of their compounds, so one that has been made can seem unstable, most of all where that element is among its competing phases.", "r²SCAN can give a metal moments that are too large, or that the real one lacks, and can choose the wrong order."], "values": {"is_altermagnet": false, "largest_spin_moment_within_a_sphere_μB": 2.95}, "structure": {"cell": {"a": 4.135, "c": 10.228}, "sites": [["Y", "2g", 0, 0.5, 0.2513], ["Fe", "1a", 0, 0, 0], ["Ir", "1c", 0.5, 0.5, 0.5], ["Ir", "1d", 0, 0, 0.5], ["Ir", "2g", 0, 0.5, 0.8684], ["Ge", "1b", 0.5, 0.5, 0], ["Ge", "2g", 0, 0.5, 0.6328]], "relaxed_in": "r²SCAN", "starting_structure": "a calculated one from the Alexandria database"}, "ground_state": {"method": "r²SCAN", "program": "dft", "energy_above_hull_meV_per_atom": 48, "magnetic_order": "antiferromagnetic"}, "notes_on_the_results": {"notes": ["It isn't an altermagnet, since a translation takes one spin's atoms to the other's, which makes the two spins' bands the same at every k-point. None of the orders that were searched is one."]}}